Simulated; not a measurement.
{"formula": "C16H9NO2S", "space_group": "P-1", "property": "electric field gradients and quadrupole couplings", "method": {"name": "r²SCAN+rVV10", "program": "dft", "known_error": "In our tests on 74 crystals, 83 quadrupole couplings of various elements lay typically 10% from the measured ones, and within 25% four times in five, though small ones can be far off."}, "notes": ["The gradients are for atoms at rest. Vzz is the tensor's principal value of largest size. A coupling is the size of eQVzz/h, for the isotope's tabulated quadrupole moment Q (Stone, IAEA, INDC(NDS)-0833, 2021). A site's number counts its element's sites in the structure's order.", "Our tests had no ²H, and no ¹⁴N in a molecule. Where water or a CH₃, NH₃ or NH₄ group turns, a measured coupling is an average, and can be far smaller.", "The remaining notes are on the crystal's structure and ground state.", "In a crystal of molecules, the gap in r²SCAN+rVV10 was typically 35 to 45% narrower than by G₀W₀ in our tests."], "caution": "Some of these results are doubtful; see the notes after them.", "structure": {"cell": {"a": 8.013, "b": 8.649, "c": 9.007, "alpha": 92.31, "beta": 82.42, "gamma": 82.64}, "sites": [["C", "2i", 0.009, 0.1546, 0.2815], ["C", "2i", 0.0371, 0.7362, 0.9549], ["C", "2i", 0.0846, 0.7426, 0.8001], ["C", "2i", 0.105, 0.1648, 0.974], ["C", "2i", 0.1368, 0.6255, 0.0364], ["C", "2i", 0.1506, 0.0567, 0.2097], ["C", "2i", 0.1979, 0.0617, 0.0559], ["C", "2i", 0.2658, 0.4759, 0.2261], ["C", "2i", 0.2804, 0.4373, 0.4993], ["C", "2i", 0.3247, 0.4297, 0.0778], ["C", "2i", 0.3316, 0.3976, 0.3463], ["C", "2i", 0.3557, 0.3545, 0.6065], ["C", "2i", 0.4546, 0.2969, 0.0377], ["C", "2i", 0.4592, 0.2707, 0.3042], ["C", "2i", 0.4658, 0.8144, 0.5886], ["C", "2i", 0.4827, 0.2286, 0.562], ["H", "2i", 0.0284, 0.8489, 0.5984], ["H", "2i", 0.1454, 0.1701, 0.8546], ["H", "2i", 0.1962, 0.6669, 0.7467], ["H", "2i", 0.1809, 0.5347, 0.5318], ["H", "2i", 0.2249, 0.9759, 0.2724], ["H", "2i", 0.3082, 0.9855, 0.0009], ["H", "2i", 0.3192, 0.3875, 0.7249], ["H", "2i", 0.3685, 0.9122, 0.6254], ["H", "2i", 0.4596, 0.835, 0.3525], ["O", "2i", 0.4845, 0.7755, 0.8426], ["O", "2i", 0.4869, 0.7561, 0.0872], ["N", "2i", 0.2522, 0.5137, 0.9731], ["S", "2i", 0.1108, 0.6332, 0.234]], "relaxed_in": "r²SCAN+rVV10", "starting_structure": "a measured one from the Crystallography Open Database"}, "values": {"sites": {"C1": {"Vzz_1e21_V_per_m2": 2.85, "asymmetry": 0.23}, "C2": {"Vzz_1e21_V_per_m2": 2.13, "asymmetry": 0.83}, "C3": {"Vzz_1e21_V_per_m2": 2.98, "asymmetry": 0.17}, "C4": {"Vzz_1e21_V_per_m2": 2.8, "asymmetry": 0.26}, "C5": {"Vzz_1e21_V_per_m2": -2.61, "asymmetry": 0.02}, "C6": {"Vzz_1e21_V_per_m2": 3.16, "asymmetry": 0.13}, "C7": {"Vzz_1e21_V_per_m2": 3.3, "asymmetry": 0.11}, "C8": {"Vzz_1e21_V_per_m2": -2.54, "asymmetry": 0.27}, "C9": {"Vzz_1e21_V_per_m2": 2.59, "asymmetry": 0.39}, "C10": {"Vzz_1e21_V_per_m2": -1.12, "asymmetry": 0.21}, "C11": {"Vzz_1e21_V_per_m2": 1.64, "asymmetry": 0.72}, "C12": {"Vzz_1e21_V_per_m2": 3.19, "asymmetry": 0.16}, "C13": {"Vzz_1e21_V_per_m2": -3.52, "asymmetry": 0.34}, "C14": {"Vzz_1e21_V_per_m2": -3.62, "asymmetry": 0.51}, "C15": {"Vzz_1e21_V_per_m2": 2.3, "asymmetry": 0.37}, "C16": {"Vzz_1e21_V_per_m2": 3.3, "asymmetry": 0.06}, "H1": {"Vzz_1e21_V_per_m2": 2.89, "asymmetry": 0.06, "isotope": "2H", "quadrupole_coupling_size_MHz": 0.199, "highest_NQR_line_MHz": 0.153}, "H2": {"Vzz_1e21_V_per_m2": 2.86, "asymmetry": 0.08, "isotope": "2H", "quadrupole_coupling_size_MHz": 0.197, "highest_NQR_line_MHz": 0.152}, "H3": {"Vzz_1e21_V_per_m2": 2.88, "asymmetry": 0.05, "isotope": "2H", "quadrupole_coupling_size_MHz": 0.199, "highest_NQR_line_MHz": 0.152}, "H4": {"Vzz_1e21_V_per_m2": 2.87, "asymmetry": 0.08, "isotope": "2H", "quadrupole_coupling_size_MHz": 0.198, "highest_NQR_line_MHz": 0.153}, "H5": {"Vzz_1e21_V_per_m2": 2.92, "asymmetry": 0.05, "isotope": "2H", "quadrupole_coupling_size_MHz": 0.201, "highest_NQR_line_MHz": 0.154}, "H6": {"Vzz_1e21_V_per_m2": 2.84, "asymmetry": 0.05, "isotope": "2H", "quadrupole_coupling_size_MHz": 0.196, "highest_NQR_line_MHz": 0.149}, "H7": {"Vzz_1e21_V_per_m2": 2.72, "asymmetry": 0.05, "isotope": "2H", "quadrupole_coupling_size_MHz": 0.188, "highest_NQR_line_MHz": 0.144}, "H8": {"Vzz_1e21_V_per_m2": 2.89, "asymmetry": 0.06, "isotope": "2H", "quadrupole_coupling_size_MHz": 0.2, "highest_NQR_line_MHz": 0.153}, "H9": {"Vzz_1e21_V_per_m2": 2.88, "asymmetry": 0.04, "isotope": "2H", "quadrupole_coupling_size_MHz": 0.199, "highest_NQR_line_MHz": 0.151}, "O1": {"Vzz_1e21_V_per_m2": 15.6, "asymmetry": 0.13, "isotope": "17O", "quadrupole_coupling_size_MHz": 9.69, "highest_NQR_line_MHz": 2.9}, "O2": {"Vzz_1e21_V_per_m2": -14.1, "asymmetry": 0.13, "isotope": "17O", "quadrupole_coupling_size_MHz": 8.7, "highest_NQR_line_MHz": 2.6}, "N": {"Vzz_1e21_V_per_m2": -8.07, "asymmetry": 0.01, "Vzz_axis": "at 56° to its shortest bond (to C)", "isotope": "14N", "quadrupole_coupling_size_MHz": 3.99, "highest_NQR_line_MHz": 3.0}, "S": {"Vzz_1e21_V_per_m2": 16.0, "asymmetry": 0.59, "isotope": "33S", "quadrupole_coupling_size_MHz": 26.8, "highest_NQR_line_MHz": 14.2}}}, "ground_state": {"method": "r²SCAN+rVV10", "program": "dft", "energy_above_hull_meV_per_atom": 226, "magnetic_order": "none"}, "notes_on_the_results": {"notes": ["By Löwdin's projections, N's p orbital along the axis of Vzz holds 1.57 electrons, and the two across it 1.16 each on average. These counts move charge from anions to cations, so they compare only between sites with like neighbours, and to about 0.03 electron. In our tests such counts followed large changes of a gradient, but not always those of about 10%.", "Where the asymmetry is near 1, Vzz's sign and axis say little.", "The remaining notes are on the crystal's structure and ground state.", "Its volume ends 6% smaller than in the measured structure from which it began. The calculation leaves out thermal and zero-point expansion."]}, "run_times": {"this_property": ["r²SCAN+rVV10 single point with electric field gradients (58 atoms, 72 k-points): 26 s on 16 vCPUs (AMD EPYC).", "r²SCAN+rVV10 single point (58 atoms, 72 k-points): 38 s on 16 vCPUs (AMD EPYC).", "Together these used 17 vCPU-minutes."]}}